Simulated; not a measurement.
{"formula": "Sr2Pt4AgGe3", "space_group": "P-4m2", "property": "Bader charges", "method": {"name": "r²SCAN, with Bader's analysis of the density", "program": "our DFT code", "known_error": "In our tests on over 100 crystals, our DFT code's and VASP's mean charges of an element differed by 0.01 e in the median, and by about 0.3 e at most, in perchlorates, where our DFT code's match a calculation with all the electrons."}, "notes": ["Sites are numbered by element in the order of the structure's list, and are given only where an element's atoms differ by 0.05 e or more.", "A Bader charge is not an oxidation state: in a salt it's usually smaller, and in an alloy it also counts how the atoms share the space.", "Our own script averages the atoms' charges, and gives any maximum of the density on a bond between two like atoms of a non-metal or metalloid to those atoms.", "Electrons between the atoms, as in an electride, count as an atom's unless the density has a maximum there.", "The values leave out spin–orbit coupling."], "values": {"mean_charges_e": {"Sr": 1.45, "Pt": -0.96, "Ag": -0.03, "Ge": 0.32}, "charges_of_unlike_sites_e": {"Pt1": -0.85, "Pt2": -0.86, "Pt3": -1.06, "Ge1": 0.14, "Ge2": 0.41}, "mean_basin_volumes_Å3": {"Sr": 17.7, "Pt": 24.3, "Ag": 18.4, "Ge": 16.6}}, "structure": {"cell": {"a": 4.409, "c": 10.337}, "sites": [["Sr", "2g", 0, 0.5, 0.2523], ["Pt", "1a", 0, 0, 0], ["Pt", "1b", 0.5, 0.5, 0], ["Pt", "2g", 0, 0.5, 0.6433], ["Ag", "1c", 0.5, 0.5, 0.5], ["Ge", "1d", 0, 0, 0.5], ["Ge", "2g", 0, 0.5, 0.8792]], "relaxed_in": "r²SCAN", "starting_structure": "a calculated one from the Alexandria database"}, "ground_state": {"method": "r²SCAN", "program": "our DFT code", "energy_above_hull_meV_per_atom": 40, "magnetic_order": "none"}, "run_times": {"this_property": ["Our DFT code, r²SCAN single point with Bader charges (10 atoms, 432 k-points): 47 s on 4 vCPUs (AMD EPYC)."]}}